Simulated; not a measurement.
{"material": "amorphous AlNbO₄ on GaN", "family": "amorphous insulators on GaN and silicon carbide", "design": {"channel": "GaN", "host": "Nb", "guest": "Al", "share": 0.5, "nitrogen": 0}, "what": "one cell of amorphous AlNbO₄", "formula": "Al18Nb18O72", "method": "Quenched from the melt with the learned potential PET-MAD, which also gave the vibrations, and relaxed with its cell in r²SCAN (our DFT code). The gap with vibrations is from one snapshot, so its difference from the gap at rest is noisy. A gap is at Γ. It passes over one filled level for every 20 anions, and up to as many empty ones that are spread over fewer than ten atoms. Our DFT code is version 0.2.0, and VASP is version 6.6.1, in our patched build r10. PET-MAD gives forces in two ways, as the gradient of its energy and by a quicker direct prediction, which needn't agree with it. This cell was quenched with the gradient, and the glasses in the method's own check against measurements with the direct forces. The optical permittivity is from r²SCAN in VASP.", "check_against_measurements": {"summary": "Barriers for holes were compared with 18 photoemission values from three groups, mostly of simple oxides on GaN. A change of insulator within one group's values was 0.63 eV off, against 1.03 eV for predicting no change, but among the metal oxides alone it was hardly better than predicting no change. Barriers for electrons failed the same check (1.6 eV off, no better than no change), and oxynitrides, the interface's own dipole and the other properties are unchecked.", "properties": {"barrier for holes": {"bar": "missed, with an error in a change of 0.63 eV, where 0.5 was allowed and predicting no change gives 1.03", "least_change_taken_as_resolved": "0.65 eV"}}, "failed": {"barrier for electrons": "an error in a change of 1.63 eV, against a bar of 0.50 and 1.60 for predicting no change"}}, "known_limit": "Against 12 measured cases on GaN and SiC, ten of this method's conduction edges were within about 0.8 eV, as often high as low. MgO's was about 3 eV too low, and that of an oxide of Al and Ti 1.5 eV too high. So a change in the barrier for electrons between insulators was no better than predicting none.", "caveats": ["By our own rule, a cell is partly crystallised if its cations' strongest Bragg peak is over half a perfect crystal's. Glassy ones have 0.15 to 0.4 of it, and some lie between.", "The hybrid's gaps of these glasses can miss those of real films by about 2 eV either way. Silica's is 9.9 eV against a measured 8.9 (Afanas'ev and Stesmans, 2000), and MgO's barriers on GaN are 2.3 eV for holes and 0.1 for electrons, against a measured 1.2 and 2.8 (Supardan and colleagues, 2019)."], "quench_ps": 13.8, "partly_crystallised": false, "density_g_cm3": 3.753, "optical_permittivity_zz": 3.455, "gap_ev": {"r2scan": 3.829, "hse06": 4.943, "dielectric_dependent_pbe0": 6.087, "dielectric_dependent_pbe0_with_vibrations": 5.785}, "cations": {"Al": {"anions_around": 4.444, "median_bond_angstrom": 1.789}, "Nb": {"anions_around": 5.667, "median_bond_angstrom": 1.992}}, "largest_force_left_ev_angstrom": 0.052, "structure_from_learned_potential": {"lattice_angstrom": [[11.438, 0.0, 0.0], [0.0, 11.438, 0.0], [0.0, 0.0, 11.438]], "sites_fractional": [["Al", 0.11, 0.6291, 0.4231], ["O", 0.4891, 0.0977, 0.0331], ["O", 0.2816, 0.9707, 0.3301], ["Al", 0.2983, 0.889, 0.7509], ["O", 0.022, 0.0363, 0.3355], ["O", 0.918, 0.6919, 0.723], ["O", 0.2439, 0.1588, 0.0614], ["Nb", 0.3758, 0.1723, 0.16], ["O", 0.7284, 0.1973, 0.1462], ["O", 0.135, 0.3764, 0.2148], ["O", 0.4148, 0.3136, 0.1388], ["O", 0.6797, 0.7982, 0.1018], ["O", 0.5164, 0.5379, 0.4265], ["O", 0.7979, 0.0177, 0.5349], ["Nb", 0.6576, 0.1884, 0.2892], ["Al", 0.8686, 0.9169, 0.6323], ["Nb", 0.7747, 0.7805, 0.2303], ["O", 0.0484, 0.4347, 0.9669], ["Al", 0.8487, 0.1393, 0.7982], ["Nb", 0.3298, 0.6618, 0.0729], ["O", 0.2514, 0.7895, 0.1731], ["Al", 0.0377, 0.5997, 0.6914], ["Nb", 0.6723, 0.4443, 0.9256], ["O", 0.3883, 0.5851, 0.6471], ["O", 0.6622, 0.7217, 0.8537], ["O", 0.1675, 0.2245, 0.6822], ["O", 0.0915, 0.0818, 0.8707], ["Nb", 0.03, 0.3115, 0.6041], ["O", 0.2992, 0.5411, 0.9643], ["O", 0.0128, 0.4508, 0.7162], ["O", 0.4587, 0.7331, 0.009], ["O", 0.7341, 0.1757, 0.7015], ["Al", 0.1483, 0.5523, 0.9431], ["Al", 0.099, 0.7922, 0.8401], ["O", 0.6377, 0.5564, 0.0328], ["Nb", 0.4058, 0.7268, 0.574], ["O", 0.9591, 0.8814, 0.5124], ["O", 0.7735, 0.1293, 0.9322], ["O", 0.2254, 0.5448, 0.3674], ["Nb", 0.5901, 0.8938, 0.7005], ["Al", 0.6568, 0.6024, 0.4527], ["O", 0.8263, 0.3595, 0.9692], ["Al", 0.0304, 0.3538, 0.1037], ["Nb", 0.0734, 0.8143, 0.1008], ["Nb", 0.7729, 0.185, 0.5444], ["Nb", 0.3459, 0.2062, 0.6947], ["O", 0.5173, 0.113, 0.2656], ["Al", 0.3813, 0.5635, 0.3485], ["O", 0.4382, 0.8238, 0.7345], ["O", 0.8156, 0.614, 0.1788], ["Nb", 0.1967, 0.3617, 0.3627], ["Nb", 0.1669, 0.074, 0.3884], ["Al", 0.1113, 0.8351, 0.5474], ["O", 0.6231, 0.2151, 0.4818], ["Nb", 0.7608, 0.6562, 0.7382], ["O", 0.9865, 0.578, 0.3521], ["O", 0.9928, 0.2074, 0.0587], ["O", 0.0938, 0.6688, 0.5706], ["O", 0.5589, 0.7659, 0.5612], ["O", 0.5565, 0.0077, 0.6096], ["O", 0.7977, 0.9261, 0.2963], ["O", 0.1148, 0.6363, 0.8184], ["O", 0.6119, 0.9766, 0.8465], ["O", 0.3708, 0.7212, 0.4026], ["O", 0.3539, 0.3596, 0.7467], ["O", 0.365, 0.3938, 0.3797], ["O", 0.0894, 0.8804, 0.7087], ["O", 0.1435, 0.7814, 0.3967], ["O", 0.3932, 0.5854, 0.1977], ["O", 0.1037, 0.4271, 0.5036], ["Nb", 0.5084, 0.3489, 0.4594], ["O", 0.2766, 0.0419, 0.7296], ["O", 0.9513, 0.7891, 0.1984], ["O", 0.6962, 0.7163, 0.3571], ["O", 0.7068, 0.5993, 0.6002], ["O", 0.4747, 0.1626, 0.7915], ["O", 0.548, 0.4019, 0.6031], ["O", 0.7507, 0.8309, 0.6763], ["O", 0.2705, 0.8234, 0.6038], ["O", 0.267, 0.2007, 0.3027], ["O", 0.9136, 0.0069, 0.7507], ["O", 0.8084, 0.5099, 0.8243], ["O", 0.0957, 0.9745, 0.1031], ["O", 0.239, 0.8344, 0.8789], ["O", 0.9049, 0.3759, 0.1911], ["O", 0.9417, 0.2627, 0.7864], ["Al", 0.2723, 0.8189, 0.3226], ["Al", 0.9317, 0.4021, 0.8533], ["O", 0.118, 0.2346, 0.4491], ["O", 0.9824, 0.1441, 0.6014], ["O", 0.5704, 0.4994, 0.8113], ["O", 0.8744, 0.3202, 0.5421], ["Al", 0.4598, 0.4662, 0.7138], ["O", 0.5977, 0.3394, 0.3122], ["Al", 0.1082, 0.1027, 0.0227], ["Al", 0.8346, 0.2222, 0.0412], ["Nb", 0.5839, 0.1282, 0.9119], ["Al", 0.887, 0.9909, 0.4021], ["O", 0.7498, 0.4894, 0.3963], ["O", 0.6028, 0.2983, 0.9439], ["O", 0.8044, 0.1463, 0.3695], ["O", 0.0016, 0.8126, 0.9553], ["Al", 0.609, 0.7089, 0.9985], ["O", 0.3955, 0.2306, 0.5434], ["O", 0.1554, 0.0062, 0.5362], ["Nb", 0.8622, 0.5049, 0.2833], ["Nb", 0.0893, 0.061, 0.7116], ["O", 0.1405, 0.6546, 0.0576]]}, "structure_after_r2scan": {"lattice_angstrom": [[11.344, 0.096, -0.155], [0.096, 11.536, 0.179], [-0.155, 0.179, 11.197]], "sites_fractional": [["Al", 0.1022, 0.6407, 0.4149], ["O", 0.4803, 0.0907, 0.0431], ["O", 0.2866, 0.9846, 0.332], ["Al", 0.2849, 0.8709, 0.7626], ["O", 0.0427, 0.0511, 0.3457], ["O", 0.9436, 0.6989, 0.7428], ["O", 0.2305, 0.1412, 0.0832], ["Nb", 0.3729, 0.1723, 0.1655], ["O", 0.7173, 0.1667, 0.1219], ["O", 0.1311, 0.3828, 0.2229], ["O", 0.4016, 0.3098, 0.1188], ["O", 0.6871, 0.7858, 0.1011], ["O", 0.5119, 0.5816, 0.4289], ["O", 0.7966, 0.0274, 0.5137], ["Nb", 0.6618, 0.1984, 0.2717], ["Al", 0.8584, 0.9263, 0.6186], ["Nb", 0.7847, 0.7791, 0.2348], ["O", 0.0459, 0.4273, 0.9759], ["Al", 0.8455, 0.1451, 0.7796], ["Nb", 0.3274, 0.6839, 0.0525], ["O", 0.2424, 0.8047, 0.164], ["Al", 0.0498, 0.5929, 0.6893], ["Nb", 0.6654, 0.4365, 0.9197], ["O", 0.38, 0.5771, 0.6407], ["O", 0.6651, 0.7174, 0.8513], ["O", 0.1591, 0.212, 0.6938], ["O", 0.0798, 0.0759, 0.8826], ["Nb", 0.0391, 0.3178, 0.6014], ["O", 0.3075, 0.5451, 0.9723], ["O", 0.0061, 0.451, 0.7123], ["O", 0.4632, 0.7456, 0.9917], ["O", 0.7392, 0.188, 0.6712], ["Al", 0.1534, 0.5384, 0.9583], ["Al", 0.0858, 0.7676, 0.8417], ["O", 0.629, 0.5487, 0.0246], ["Nb", 0.4027, 0.7224, 0.5774], ["O", 0.9583, 0.8863, 0.5107], ["O", 0.7748, 0.124, 0.9134], ["O", 0.2201, 0.5569, 0.3618], ["Nb", 0.59, 0.8839, 0.722], ["Al", 0.6487, 0.6464, 0.479], ["O", 0.8241, 0.3507, 0.9696], ["Al", 0.0161, 0.3508, 0.1184], ["Nb", 0.0668, 0.8032, 0.1038], ["Nb", 0.7996, 0.1983, 0.5204], ["Nb", 0.3384, 0.1811, 0.699], ["O", 0.5211, 0.1259, 0.2758], ["Al", 0.3732, 0.5882, 0.3413], ["O", 0.4329, 0.8139, 0.7374], ["O", 0.799, 0.598, 0.2107], ["Nb", 0.2135, 0.3719, 0.3662], ["Nb", 0.1864, 0.0894, 0.4101], ["Al", 0.1091, 0.8386, 0.5485], ["O", 0.6547, 0.2588, 0.4499], ["Nb", 0.7832, 0.6646, 0.7492], ["O", 0.9744, 0.5623, 0.3804], ["O", 0.9848, 0.2047, 0.0722], ["O", 0.0903, 0.6728, 0.5666], ["O", 0.5647, 0.7513, 0.5729], ["O", 0.5598, 0.9955, 0.6215], ["O", 0.8213, 0.9285, 0.2754], ["O", 0.1278, 0.616, 0.8216], ["O", 0.6116, 0.965, 0.8657], ["O", 0.3605, 0.7393, 0.4037], ["O", 0.3501, 0.34, 0.7303], ["O", 0.3885, 0.4208, 0.3582], ["O", 0.0983, 0.8749, 0.7217], ["O", 0.1346, 0.7923, 0.389], ["O", 0.3956, 0.6219, 0.1923], ["O", 0.1451, 0.4254, 0.5274], ["Nb", 0.5562, 0.4093, 0.4143], ["O", 0.2704, 0.0258, 0.7575], ["O", 0.9554, 0.7541, 0.2094], ["O", 0.7113, 0.7389, 0.3748], ["O", 0.7416, 0.6095, 0.6062], ["O", 0.4837, 0.1493, 0.794], ["O", 0.523, 0.3846, 0.5709], ["O", 0.756, 0.8357, 0.6828], ["O", 0.2654, 0.8153, 0.6076], ["O", 0.2838, 0.2187, 0.3157], ["O", 0.9119, 0.0099, 0.7389], ["O", 0.8115, 0.5132, 0.8337], ["O", 0.0612, 0.9635, 0.1095], ["O", 0.2343, 0.8021, 0.8966], ["O", 0.8957, 0.3756, 0.2124], ["O", 0.9402, 0.2646, 0.7828], ["Al", 0.263, 0.8368, 0.3163], ["Al", 0.9309, 0.3994, 0.8552], ["O", 0.1195, 0.2484, 0.4444], ["O", 0.9751, 0.1551, 0.5913], ["O", 0.57, 0.4783, 0.7883], ["O", 0.8948, 0.3424, 0.5051], ["Al", 0.4513, 0.4448, 0.6927], ["O", 0.6177, 0.356, 0.2559], ["Al", 0.0934, 0.0943, 0.0391], ["Al", 0.8305, 0.2077, 0.0297], ["Nb", 0.5831, 0.1202, 0.9257], ["Al", 0.8985, 0.0019, 0.3868], ["O", 0.7064, 0.4981, 0.4185], ["O", 0.6, 0.2913, 0.9455], ["O", 0.8189, 0.152, 0.3457], ["O", 0.9908, 0.7992, 0.9556], ["Al", 0.61, 0.7021, 0.9978], ["O", 0.3406, 0.1603, 0.5438], ["O", 0.1532, 0.0039, 0.5517], ["Nb", 0.8465, 0.4884, 0.3168], ["Nb", 0.0842, 0.0556, 0.7214], ["O", 0.1384, 0.6457, 0.0652]]}, "run_times": ["r²SCAN and HSE06 on the channel's crystal in our DFT code (4 atoms): 11 s on 16 vCPUs (Intel Xeon).", "melt and quench of the insulator on the channel with PET-MAD, 10 runs (291 atoms): 1,407 to 2,378 s each on 16 vCPUs (AMD EPYC).", "r²SCAN relaxation of the stack in our DFT code, 10 runs (381 atoms): 387 to 877 s each on 16 vCPUs (AMD EPYC, Intel Xeon).", "melt, quench and vibrations of the glass with PET-MAD, on its energy's gradient, 6 runs (108 atoms): 4,153 to 4,322 s each on 4 vCPUs (AMD EPYC).", "r²SCAN relaxation of the glass in our DFT code, 6 runs (108 atoms): 162 to 330 s each on 16 vCPUs (AMD EPYC, Intel Xeon).", "levels of the glass in our DFT code, once with HSE06 and twice with dielectric-dependent PBE0, 6 runs (108 atoms): 221 to 320 s each on 16 vCPUs (AMD EPYC, Intel Xeon)."]}